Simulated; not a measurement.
{"material": "amorphous Al₀.₇Sm₀.₃O₁.₅ on SiGe", "family": "amorphous insulators on silicon, germanium and other cubic channels", "design": {"channel": "SiGe", "host": "Al", "guest": "Sm", "share": 0.3, "nitrogen": 0}, "what": "one periodic stack of amorphous Al₀.₇Sm₀.₃O₁.₅ and SiGe(001), with two interfaces", "formula": "Al35Sm15Ge44O91Si44", "method": "A stack is periodic, with two abrupt interfaces on SiGe(001), and has no native oxide, interlayer, hydrogen or fixed charge. The insulator has just enough extra anions to take the electrons of the faces' cut bonds. The channel is an unstrained, ordered cell of eight atoms, and not a random alloy. The insulator was melted and quenched between the faces by the learned potential PET-MAD, with every mass set to 25 u, under restraints that keep the channel whole, its back bonds free of anions, the anions apart and the film unpolarised. Then r²SCAN relaxed it for up to about eight steps at one k-point, with the channel's inner planes held, and lined up the two sides by the potentials at their atoms. The insulator's edges are medians over 6 cells of the glass alone, which PET-MAD quenched and r²SCAN relaxed. They are from PBE0 with 1/ε∞ of exact exchange, in one snapshot of PET-MAD's zero-point and 300 K vibrations. The channel's edges are HSE06's at r²SCAN's lattice, with the valence edge raised as spin–orbit coupling raises r²SCAN's. The code is our DFT code, but for the channel's lattice and spin–orbit shift and the glass's ε∞, which are VASP's.", "check_against_measurements": {"summary": "This method failed its check, against internal photoemission from one group on 12 channels and photoemission from seven groups on silicon. Between channels, a change in the insulator's conduction edge over the channel's valence edge was 0.68 eV off (root mean square), where 0.5 was allowed and predicting no change gives 0.70. A change of insulator was 0.69 eV off for electrons, against 0.64, and 0.87 for holes, against 0.92. Without silica, both were about twice as far off as predicting no change. Against internal photoemission, the conduction edges of insulators other than silica lay 0.5 eV too low on silicon, on average, and 0.5 eV too high on germanium. Barriers for holes were 0.7 eV too high on average, and Al₂O₃'s and HfO₂'s on silicon 0.9 to 2.3 eV too high. Nine of the alloy channels weren't compared, SiGe among them. The channel's gap, which the barrier for electrons subtracts, is unchecked, as are the density, the permittivity and the bonds.", "properties": {}}, "known_limit": "Where our DFT code holds a lanthanide's 4f shell in the core, it uses pslibrary's PAW files with an added f projector. That projector was set by agreement with VASP, so a repeat in VASP isn't wholly independent.", "caveats": ["The potential feels no long-range field, and it sets where the ions near the interface end up, and so the interface's dipole. Melting eight pairs again in r²SCAN moved their mean barriers by up to 0.7 eV, and the standard errors leave that out.", "A stack has a gap if r²SCAN gives it over 0.3 eV at its one k-point. The others are averaged in, and the mean is unsound if they are the majority.", "The learned potential treated Sm as Y. DFT has Sm with its 4f shell in the core, so the edges leave out any 4f levels.", "By our own rule, a cell is partly crystallised if its cations' strongest Bragg peak is over half a perfect crystal's. Glassy ones have 0.15 to 0.4 of it, and some lie between.", "The hybrid's gaps of these glasses can miss those of real films by about 2 eV either way. Silica's is 9.9 eV against a measured 8.9 (Afanas'ev and Stesmans, 2000)."], "this_stack": {"electron_barrier_ev": 3.153, "hole_barrier_ev": 2.549, "r2scan_gap_at_one_k_point_ev": 0.448}, "mean_of_all_stacks": {"electron_barrier_ev": 2.265, "hole_barrier_ev": 3.437, "percent_with_a_gap": 90.0}, "partly_crystallised": false, "strongest_bragg_peak_of_the_cations": 0.145, "mean_atom_of_the_channel_faces": {"bonds_to_insulator_anions": 1.875, "bonds_to_insulator_cations": 0.0, "bonds_along_the_face": 0.0, "share_with_under_four_bonds": 0.125}, "largest_force_left_ev_angstrom": 0.077, "quench_ps": 13.8, "structure_from_learned_potential": {"lattice_angstrom": [[11.106, 0.0, 0.0], [0.0, 11.106, 0.0], [0.0, 0.0, 30.747]], "sites_fractional": [["Si", 0.026, 0.0263, 0.4591], ["Ge", 0.2435, 0.2354, 0.4489], ["Si", 0.0419, 0.5124, 0.4658], ["Ge", 0.2386, 0.7363, 0.4493], ["Si", 0.5384, 0.0319, 0.4608], ["Ge", 0.7414, 0.2623, 0.4606], ["Si", 0.5267, 0.521, 0.4452], ["Ge", 0.7354, 0.7317, 0.4453], ["Si", 0.1236, 0.3819, 0.4094], ["Ge", 0.3882, 0.1146, 0.4087], ["Si", 0.1169, 0.8809, 0.4093], ["Ge", 0.381, 0.6273, 0.4034], ["Si", 0.6299, 0.3737, 0.4042], ["Ge", 0.8759, 0.1297, 0.4133], ["Si", 0.6252, 0.8882, 0.4078], ["Ge", 0.8915, 0.6093, 0.4111], ["Si", 0.0015, 0.2515, 0.3645], ["Ge", 0.2484, 0.9985, 0.3629], ["Si", 0.0016, 0.7485, 0.3639], ["Ge", 0.2476, 0.5009, 0.3614], ["Si", 0.5022, 0.2484, 0.362], ["Ge", 0.7538, 0.0071, 0.3627], ["Si", 0.5055, 0.7586, 0.3617], ["Ge", 0.7539, 0.5021, 0.3615], ["Si", 0.1223, 0.125, 0.3161], ["Ge", 0.3778, 0.375, 0.3161], ["Si", 0.1223, 0.625, 0.3161], ["Ge", 0.3778, 0.875, 0.3161], ["Si", 0.6223, 0.125, 0.3161], ["Ge", 0.8778, 0.375, 0.3161], ["Si", 0.6223, 0.625, 0.3161], ["Ge", 0.8778, 0.875, 0.3161], ["Si", 0.0027, 0.0, 0.2709], ["Ge", 0.2472, 0.25, 0.2709], ["Si", 0.0027, 0.5, 0.2709], ["Ge", 0.2472, 0.75, 0.2709], ["Si", 0.5027, 0.0, 0.2709], ["Ge", 0.7472, 0.25, 0.2709], ["Si", 0.5027, 0.5, 0.2709], ["Ge", 0.7472, 0.75, 0.2709], ["Si", 0.1223, 0.375, 0.2258], ["Ge", 0.3778, 0.125, 0.2258], ["Si", 0.1223, 0.875, 0.2258], ["Ge", 0.3778, 0.625, 0.2258], ["Si", 0.6223, 0.375, 0.2258], ["Ge", 0.8778, 0.125, 0.2258], ["Si", 0.6223, 0.875, 0.2258], ["Ge", 0.8778, 0.625, 0.2258], ["Si", 0.0027, 0.25, 0.1806], ["Ge", 0.2472, 0.0, 0.1806], ["Si", 0.0027, 0.75, 0.1806], ["Ge", 0.2472, 0.5, 0.1806], ["Si", 0.5027, 0.25, 0.1806], ["Ge", 0.7472, 0.0, 0.1806], ["Si", 0.5027, 0.75, 0.1806], ["Ge", 0.7472, 0.5, 0.1806], ["Si", 0.1223, 0.125, 0.1355], ["Ge", 0.3778, 0.375, 0.1355], ["Si", 0.1223, 0.625, 0.1355], ["Ge", 0.3778, 0.875, 0.1355], ["Si", 0.6223, 0.125, 0.1355], ["Ge", 0.8778, 0.375, 0.1355], ["Si", 0.6223, 0.625, 0.1355], ["Ge", 0.8778, 0.875, 0.1355], ["Si", 0.0052, 0.0033, 0.0866], ["Ge", 0.2467, 0.25, 0.088], ["Si", 0.0095, 0.497, 0.0926], ["Ge", 0.2456, 0.7543, 0.0887], ["Si", 0.5009, 0.0044, 0.0902], ["Ge", 0.7528, 0.2474, 0.0926], ["Si", 0.5029, 0.5017, 0.0908], ["Ge", 0.7461, 0.7539, 0.0904], ["Si", 0.1289, 0.3846, 0.0437], ["Ge", 0.3972, 0.1467, 0.043], ["Si", 0.1334, 0.8875, 0.0387], ["Ge", 0.3743, 0.6196, 0.0466], ["Si", 0.6331, 0.3777, 0.0504], ["Ge", 0.8868, 0.1427, 0.0434], ["Si", 0.6188, 0.8792, 0.0454], ["Ge", 0.896, 0.6356, 0.0524], ["Si", 0.986, 0.2943, 0.9963], ["Ge", 0.3047, 0.9991, 0.9939], ["Si", 0.0314, 0.7271, 0.002], ["Ge", 0.249, 0.5092, 0.9917], ["Si", 0.5396, 0.2623, 0.9971], ["Ge", 0.7296, 0.0352, 0.0044], ["Si", 0.4804, 0.7564, 0.0023], ["Ge", 0.7786, 0.4959, 0.0111], ["O", 0.497, 0.3626, 0.9641], ["O", 0.0419, 0.2509, 0.9514], ["Sm", 0.2537, 0.2497, 0.6814], ["O", 0.9831, 0.0959, 0.7773], ["Al", 0.0792, 0.1426, 0.6147], ["O", 0.1188, 0.1385, 0.463], ["O", 0.5418, 0.1701, 0.8842], ["Al", 0.2649, 0.1671, 0.5446], ["O", 0.2239, 0.0233, 0.5328], ["O", 0.9128, 0.746, 0.7202], ["O", 0.7388, 0.5705, 0.9633], ["O", 0.973, 0.8674, 0.8173], ["Al", 0.5318, 0.9157, 0.5588], ["O", 0.419, 0.5083, 0.7813], ["O", 0.5247, 0.8976, 0.6757], ["Al", 0.6366, 0.9838, 0.6516], ["Al", 0.7656, 0.0011, 0.8975], ["O", 0.7944, 0.7787, 0.4938], ["Sm", 0.7212, 0.7724, 0.9408], ["O", 0.6161, 0.8053, 0.8215], ["Sm", 0.5449, 0.8513, 0.7447], ["Al", 0.5135, 0.4225, 0.6266], ["Al", 0.3794, 0.0197, 0.8073], ["O", 0.4176, 0.408, 0.8684], ["O", 0.7646, 0.5811, 0.5624], ["Sm", 0.2071, 0.0053, 0.8838], ["Al", 0.1052, 0.0201, 0.7044], ["O", 0.4661, 0.4725, 0.4892], ["Al", 0.4012, 0.4531, 0.7224], ["Al", 0.8539, 0.0764, 0.7421], ["O", 0.4645, 0.5971, 0.7012], ["Al", 0.0052, 0.4805, 0.8245], ["Sm", 0.8929, 0.345, 0.6951], ["O", 0.1331, 0.6257, 0.4694], ["O", 0.6685, 0.7108, 0.7155], ["O", 0.4853, 0.4799, 0.5749], ["O", 0.6154, 0.9386, 0.9132], ["O", 0.096, 0.1579, 0.8639], ["O", 0.986, 0.9683, 0.5041], ["Sm", 0.7435, 0.2426, 0.8499], ["Al", 0.7942, 0.7651, 0.6861], ["Sm", 0.3421, 0.9209, 0.6503], ["O", 0.0583, 0.6015, 0.6049], ["Al", 0.953, 0.7159, 0.6165], ["Sm", 0.4542, 0.6373, 0.5381], ["Al", 0.0576, 0.7422, 0.8402], ["O", 0.8845, 0.3961, 0.9819], ["O", 0.9482, 0.0472, 0.6932], ["O", 0.3312, 0.8055, 0.7193], ["O", 0.393, 0.1214, 0.6582], ["Al", 0.2701, 0.8794, 0.5394], ["O", 0.5787, 0.2909, 0.6037], ["Al", 0.6927, 0.6663, 0.8311], ["Al", 0.9978, 0.152, 0.9093], ["O", 0.6207, 0.1451, 0.9821], ["Al", 0.8014, 0.8886, 0.8095], ["O", 0.8931, 0.8016, 0.5711], ["O", 0.5065, 0.9693, 0.5057], ["O", 0.5724, 0.4134, 0.7302], ["O", 0.8475, 0.8607, 0.8917], ["O", 0.0137, 0.8335, 0.6454], ["O", 0.6628, 0.5272, 0.8111], ["O", 0.3187, 0.7891, 0.495], ["O", 0.1278, 0.6263, 0.9892], ["Al", 0.1237, 0.4851, 0.7506], ["Sm", 0.0262, 0.4118, 0.5833], ["O", 0.6928, 0.3881, 0.8951], ["O", 0.7807, 0.2149, 0.7355], ["O", 0.6356, 0.5063, 0.648], ["O", 0.0486, 0.2716, 0.6461], ["O", 0.9706, 0.0334, 0.5966], ["Al", 0.5599, 0.4375, 0.7876], ["O", 0.3093, 0.2637, 0.5006], ["Al", 0.3236, 0.6645, 0.6923], ["O", 0.8687, 0.4172, 0.6249], ["O", 0.7971, 0.963, 0.9607], ["O", 0.2422, 0.5465, 0.7203], ["Al", 0.0614, 0.965, 0.7881], ["O", 0.4861, 0.0411, 0.7657], ["Al", 0.4923, 0.035, 0.9064], ["O", 0.0483, 0.0101, 0.93], ["O", 0.5378, 0.6942, 0.9603], ["O", 0.0716, 0.3486, 0.7306], ["Sm", 0.556, 0.2012, 0.7306], ["Al", 0.5078, 0.157, 0.6196], ["Al", 0.0051, 0.9118, 0.5569], ["O", 0.3397, 0.1681, 0.8284], ["O", 0.7132, 0.6414, 0.8871], ["O", 0.1652, 0.0457, 0.6509], ["O", 0.442, 0.6703, 0.8695], ["O", 0.3936, 0.8398, 0.796], ["O", 0.6131, 0.6309, 0.4631], ["Al", 0.472, 0.8093, 0.8459], ["Al", 0.7619, 0.7312, 0.5465], ["O", 0.9491, 0.7641, 0.9606], ["Sm", 0.5444, 0.5062, 0.9139], ["O", 0.1394, 0.8215, 0.5664], ["O", 0.5822, 0.018, 0.5983], ["O", 0.7741, 0.9073, 0.6565], ["O", 0.1556, 0.4327, 0.8079], ["Al", 0.7646, 0.5333, 0.6158], ["O", 0.8407, 0.1468, 0.9034], ["O", 0.0079, 0.4504, 0.5104], ["O", 0.4145, 0.9551, 0.8632], ["O", 0.5692, 0.2877, 0.8074], ["O", 0.3464, 0.0432, 0.9384], ["O", 0.6059, 0.1593, 0.4729], ["O", 0.8146, 0.717, 0.8008], ["O", 0.793, 0.5123, 0.721], ["O", 0.6112, 0.7804, 0.5567], ["O", 0.1118, 0.8216, 0.8867], ["O", 0.1847, 0.7125, 0.8055], ["Al", 0.8622, 0.6328, 0.753], ["O", 0.194, 0.1231, 0.7322], ["O", 0.3878, 0.8703, 0.5783], ["O", 0.3497, 0.3052, 0.7404], ["O", 0.143, 0.2312, 0.5729], ["O", 0.7643, 0.95, 0.7565], ["O", 0.3843, 0.8606, 0.9906], ["O", 0.7565, 0.0237, 0.8397], ["O", 0.8205, 0.6659, 0.6415], ["Al", 0.1933, 0.6843, 0.5949], ["Sm", 0.8464, 0.494, 0.9043], ["Al", 0.248, 0.8234, 0.7692], ["O", 0.2816, 0.6117, 0.5587], ["O", 0.6248, 0.1317, 0.6689], ["Al", 0.4563, 0.2621, 0.8495], ["Al", 0.923, 0.9575, 0.646], ["Sm", 0.1634, 0.2243, 0.7913], ["O", 0.1206, 0.8959, 0.7406], ["Sm", 0.3148, 0.5538, 0.8342], ["O", 0.9062, 0.3772, 0.8474], ["O", 0.9897, 0.5504, 0.7727], ["O", 0.2733, 0.7215, 0.6427], ["O", 0.0044, 0.6013, 0.8615], ["Al", 0.9869, 0.8685, 0.9186], ["O", 0.4032, 0.1784, 0.5719], ["Al", 0.6328, 0.5537, 0.7039], ["O", 0.2136, 0.9766, 0.8092], ["O", 0.3961, 0.3937, 0.6637], ["Sm", 0.5018, 0.3171, 0.5357]]}, "structure_after_r2scan": {"lattice_angstrom": [[11.106, 0.0, 0.0], [0.0, 11.106, 0.0], [0.0, 0.0, 30.747]], "sites_fractional": [["Si", 0.0202, 0.0193, 0.4575], ["Ge", 0.2325, 0.2324, 0.448], ["Si", 0.0276, 0.5114, 0.4599], ["Ge", 0.2325, 0.7275, 0.446], ["Si", 0.5298, 0.0268, 0.4579], ["Ge", 0.7394, 0.2545, 0.4645], ["Si", 0.524, 0.5121, 0.4432], ["Ge", 0.7263, 0.7298, 0.4439], ["Si", 0.1184, 0.3785, 0.4069], ["Ge", 0.3819, 0.1154, 0.4077], ["Si", 0.1153, 0.8774, 0.4074], ["Ge", 0.3776, 0.6201, 0.4011], ["Si", 0.6334, 0.3656, 0.4039], ["Ge", 0.8689, 0.1291, 0.4115], ["Si", 0.6186, 0.8852, 0.4059], ["Ge", 0.8836, 0.6124, 0.4084], ["Si", 0.9976, 0.2474, 0.3638], ["Ge", 0.2461, 0.997, 0.3624], ["Si", 0.9989, 0.7474, 0.3628], ["Ge", 0.2434, 0.4961, 0.3602], ["Si", 0.5012, 0.2476, 0.3621], ["Ge", 0.7504, 0.0038, 0.3623], ["Si", 0.5015, 0.7545, 0.3611], ["Ge", 0.7497, 0.4989, 0.361], ["Si", 0.1223, 0.125, 0.3161], ["Ge", 0.3778, 0.375, 0.3161], ["Si", 0.1223, 0.625, 0.3161], ["Ge", 0.3778, 0.875, 0.3161], ["Si", 0.6223, 0.125, 0.3161], ["Ge", 0.8778, 0.375, 0.3161], ["Si", 0.6223, 0.625, 0.3161], ["Ge", 0.8778, 0.875, 0.3161], ["Si", 0.0027, 0.0, 0.2709], ["Ge", 0.2472, 0.25, 0.2709], ["Si", 0.0027, 0.5, 0.2709], ["Ge", 0.2472, 0.75, 0.2709], ["Si", 0.5027, 0.0, 0.2709], ["Ge", 0.7472, 0.25, 0.2709], ["Si", 0.5027, 0.5, 0.2709], ["Ge", 0.7472, 0.75, 0.2709], ["Si", 0.1223, 0.375, 0.2258], ["Ge", 0.3778, 0.125, 0.2258], ["Si", 0.1223, 0.875, 0.2258], ["Ge", 0.3778, 0.625, 0.2258], ["Si", 0.6223, 0.375, 0.2258], ["Ge", 0.8778, 0.125, 0.2258], ["Si", 0.6223, 0.875, 0.2258], ["Ge", 0.8778, 0.625, 0.2258], ["Si", 0.0027, 0.25, 0.1806], ["Ge", 0.2472, 0.0, 0.1806], ["Si", 0.0027, 0.75, 0.1806], ["Ge", 0.2472, 0.5, 0.1806], ["Si", 0.5027, 0.25, 0.1806], ["Ge", 0.7472, 0.0, 0.1806], ["Si", 0.5027, 0.75, 0.1806], ["Ge", 0.7472, 0.5, 0.1806], ["Si", 0.1223, 0.125, 0.1355], ["Ge", 0.3778, 0.375, 0.1355], ["Si", 0.1223, 0.625, 0.1355], ["Ge", 0.3778, 0.875, 0.1355], ["Si", 0.6223, 0.125, 0.1355], ["Ge", 0.8778, 0.375, 0.1355], ["Si", 0.6223, 0.625, 0.1355], ["Ge", 0.8778, 0.875, 0.1355], ["Si", 0.0033, 0.0018, 0.0867], ["Ge", 0.2494, 0.245, 0.0887], ["Si", 0.0046, 0.4983, 0.0926], ["Ge", 0.2404, 0.7571, 0.0893], ["Si", 0.4993, 0.0033, 0.0897], ["Ge", 0.7524, 0.2464, 0.0922], ["Si", 0.5067, 0.4953, 0.0923], ["Ge", 0.7439, 0.7546, 0.0901], ["Si", 0.1125, 0.3638, 0.0454], ["Ge", 0.3918, 0.1387, 0.0412], ["Si", 0.126, 0.8847, 0.0373], ["Ge", 0.3865, 0.6262, 0.0506], ["Si", 0.6274, 0.3701, 0.0492], ["Ge", 0.8785, 0.1321, 0.042], ["Si", 0.6139, 0.8765, 0.0439], ["Ge", 0.8868, 0.6305, 0.0506], ["Si", 0.9723, 0.2792, 0.9944], ["Ge", 0.2962, 0.9901, 0.993], ["Si", 0.0237, 0.7236, 0.0022], ["Ge", 0.2251, 0.5235, 0.0167], ["Si", 0.5311, 0.2548, 0.9962], ["Ge", 0.7214, 0.0283, 0.0013], ["Si", 0.4751, 0.7576, 0.0006], ["Ge", 0.7692, 0.4874, 0.0106], ["O", 0.4775, 0.3494, 0.963], ["O", 0.0196, 0.2403, 0.9476], ["Sm", 0.2173, 0.2414, 0.6762], ["O", 0.9562, 0.0751, 0.7738], ["Al", 0.0487, 0.1255, 0.6088], ["O", 0.1036, 0.1386, 0.4584], ["O", 0.5209, 0.1498, 0.8805], ["Al", 0.2483, 0.1494, 0.5411], ["O", 0.2217, 0.0114, 0.5187], ["O", 0.8904, 0.7172, 0.7124], ["O", 0.724, 0.5489, 0.9614], ["O", 0.9413, 0.8445, 0.8128], ["Al", 0.5102, 0.9102, 0.5557], ["O", 0.3837, 0.4952, 0.7787], ["O", 0.5018, 0.8804, 0.671], ["Al", 0.6151, 0.9671, 0.6486], ["Al", 0.748, 0.9834, 0.8934], ["O", 0.7789, 0.7734, 0.4934], ["Sm", 0.7125, 0.7534, 0.9402], ["O", 0.5962, 0.7814, 0.8197], ["Sm", 0.512, 0.8174, 0.74], ["Al", 0.4835, 0.4084, 0.6248], ["Al", 0.3552, 0.9913, 0.8048], ["O", 0.3874, 0.3826, 0.865], ["O", 0.7138, 0.5682, 0.557], ["Sm", 0.1921, 0.9907, 0.8811], ["Al", 0.0753, 0.0034, 0.7005], ["O", 0.4618, 0.4613, 0.4862], ["Al", 0.3696, 0.4419, 0.7203], ["Al", 0.8247, 0.0552, 0.7399], ["O", 0.4367, 0.5897, 0.7005], ["Al", 0.9803, 0.4635, 0.8177], ["Sm", 0.8582, 0.3186, 0.6901], ["O", 0.1217, 0.6219, 0.4644], ["O", 0.6473, 0.688, 0.7107], ["O", 0.4467, 0.4586, 0.5733], ["O", 0.6008, 0.9233, 0.9123], ["O", 0.0743, 0.1424, 0.8613], ["O", 0.9732, 0.96, 0.5013], ["Sm", 0.7249, 0.2176, 0.8377], ["Al", 0.7681, 0.7461, 0.6812], ["Sm", 0.3146, 0.9098, 0.6469], ["O", 0.0365, 0.5905, 0.6007], ["Al", 0.9319, 0.7012, 0.6153], ["Sm", 0.4409, 0.6259, 0.5372], ["Al", 0.029, 0.7247, 0.8367], ["O", 0.8772, 0.3873, 0.9832], ["O", 0.9181, 0.0364, 0.689], ["O", 0.299, 0.7905, 0.7156], ["O", 0.3787, 0.1139, 0.6604], ["Al", 0.2525, 0.8686, 0.5339], ["O", 0.5563, 0.2787, 0.604], ["Al", 0.6723, 0.6414, 0.8292], ["Al", 0.9778, 0.1347, 0.9065], ["O", 0.6162, 0.1417, 0.9804], ["Al", 0.7713, 0.8627, 0.8042], ["O", 0.8738, 0.7807, 0.568], ["O", 0.4949, 0.9662, 0.5027], ["O", 0.539, 0.4014, 0.7286], ["O", 0.834, 0.8454, 0.8899], ["O", 0.9922, 0.8232, 0.6418], ["O", 0.615, 0.505, 0.8158], ["O", 0.3119, 0.7778, 0.4915], ["O", 0.1274, 0.6235, 0.9886], ["Al", 0.0968, 0.4646, 0.7443], ["Sm", 0.9992, 0.3965, 0.5776], ["O", 0.6798, 0.3598, 0.8905], ["O", 0.7496, 0.1934, 0.7397], ["O", 0.6043, 0.4961, 0.6443], ["O", 0.013, 0.2559, 0.6378], ["O", 0.9401, 0.0161, 0.5919], ["Al", 0.5213, 0.4189, 0.7861], ["O", 0.2942, 0.2561, 0.5002], ["Al", 0.2938, 0.6495, 0.6881], ["O", 0.8354, 0.4052, 0.6176], ["O", 0.7871, 0.9541, 0.958], ["O", 0.2131, 0.5298, 0.7141], ["Al", 0.0316, 0.9429, 0.7845], ["O", 0.4552, 0.0133, 0.7622], ["Al", 0.477, 0.0149, 0.9029], ["O", 0.0326, 0.9966, 0.9293], ["O", 0.5237, 0.6835, 0.9604], ["O", 0.0464, 0.33, 0.7221], ["Sm", 0.5128, 0.1797, 0.7261], ["Al", 0.4885, 0.1434, 0.6193], ["Al", 0.9792, 0.8941, 0.5533], ["O", 0.3152, 0.1382, 0.8273], ["O", 0.7054, 0.6194, 0.8845], ["O", 0.1357, 0.0358, 0.6462], ["O", 0.4199, 0.651, 0.8694], ["O", 0.3639, 0.8102, 0.7948], ["O", 0.6075, 0.625, 0.4587], ["Al", 0.4508, 0.7851, 0.8432], ["Al", 0.737, 0.72, 0.5448], ["O", 0.9442, 0.7519, 0.9596], ["Sm", 0.5313, 0.4846, 0.9069], ["O", 0.1205, 0.8159, 0.5616], ["O", 0.561, 0.0082, 0.5959], ["O", 0.7502, 0.8874, 0.652], ["O", 0.1284, 0.415, 0.8011], ["Al", 0.7309, 0.5207, 0.6106], ["O", 0.8235, 0.1274, 0.8971], ["O", 0.9864, 0.4466, 0.5031], ["O", 0.3993, 0.9318, 0.8604], ["O", 0.5329, 0.2671, 0.8029], ["O", 0.3371, 0.0287, 0.9373], ["O", 0.6027, 0.1503, 0.4695], ["O", 0.7869, 0.6874, 0.7947], ["O", 0.761, 0.4882, 0.7175], ["O", 0.5922, 0.7782, 0.5547], ["O", 0.0885, 0.8049, 0.8822], ["O", 0.1505, 0.6947, 0.8003], ["Al", 0.836, 0.6092, 0.7464], ["O", 0.1699, 0.1024, 0.7269], ["O", 0.3665, 0.8616, 0.5738], ["O", 0.314, 0.2941, 0.7384], ["O", 0.1192, 0.205, 0.5669], ["O", 0.7421, 0.9229, 0.7511], ["O", 0.3648, 0.8455, 0.9895], ["O", 0.7312, 0.9969, 0.8352], ["O", 0.7936, 0.651, 0.6351], ["Al", 0.1704, 0.6733, 0.5895], ["Sm", 0.8378, 0.462, 0.9025], ["Al", 0.2169, 0.806, 0.7659], ["O", 0.2559, 0.6045, 0.5519], ["O", 0.6123, 0.115, 0.6659], ["Al", 0.4298, 0.2376, 0.8468], ["Al", 0.896, 0.9433, 0.6422], ["Sm", 0.1401, 0.2055, 0.7878], ["O", 0.0882, 0.8782, 0.7361], ["Sm", 0.279, 0.5397, 0.8341], ["O", 0.8873, 0.3552, 0.8394], ["O", 0.9621, 0.5275, 0.7657], ["O", 0.2511, 0.7044, 0.6374], ["O", 0.9862, 0.5795, 0.8566], ["Al", 0.9719, 0.8558, 0.9166], ["O", 0.3797, 0.1591, 0.5723], ["Al", 0.604, 0.5342, 0.701], ["O", 0.1876, 0.9521, 0.8042], ["O", 0.3687, 0.384, 0.6622], ["Sm", 0.4887, 0.2986, 0.5336]]}, "definitions": "The barrier for holes is the channel's valence edge less the insulator's, and that for electrons is the insulator's conduction edge less the channel's. By our own rule, the glass's valence edge passes over one filled level for every 20 anions, which in oxides usually puts it 0.2 to 0.7 eV under the highest, and with nitrogen can put it further. Its conduction edge passes over up to as many empty levels that are spread over fewer than ten atoms.", "run_times": ["r²SCAN and HSE06 on the channel's crystal in our DFT code (8 atoms): 40 s on 16 vCPUs (AMD EPYC).", "melt, quench and vibrations of the glass with PET-MAD, 6 runs (115 atoms): 1,391 to 3,081 s each on 4 vCPUs (AMD EPYC, Intel Xeon).", "r²SCAN relaxation of the glass in our DFT code, 6 runs (115 atoms): 122 to 533 s each on 16 vCPUs (AMD EPYC, Intel Xeon).", "levels of the glass in our DFT code, once with HSE06 and twice with dielectric-dependent PBE0, 6 runs (115 atoms): 347 to 653 s each on 16 vCPUs (Intel Xeon).", "melt and quench of the insulator on the channel with PET-MAD, 10 runs (229 atoms): 768 to 1,662 s each on 16 vCPUs (AMD EPYC, Intel Xeon).", "r²SCAN relaxation of the stack in our DFT code, 10 runs (229 atoms): 138 to 386 s each on 16 vCPUs (AMD EPYC, Intel Xeon)."]}